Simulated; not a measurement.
{"formula": "Ag5F", "space_group": "Cmmm", "property": "optical response and colour of a metal", "method": {"name": "r²SCAN", "program": "dft", "known_error": "In our tests on 21 metals, its reflectance near 633 nm missed the measured one by 4 percentage points in the median, but by 19 to 28 in copper, TiN and AuAl₂, and in an earlier test by 38 in VN."}, "notes": ["The spectrum is that of independent particles, without local fields or spin–orbit coupling. The free electrons' damping isn't calculated, but taken as 0.1 eV. The transitions between bands are smeared by 0.1 eV, and their lifetimes, which would smooth peaks and dips, are left out.", "A reflectance is a flat surface's at normal incidence, and the colour is that of its mirror reflection in daylight. They and ε are means over polarisations. The film is free-standing and has that mean ε, and the sunlight is AM1.5G. The sphere is far smaller than the wavelength, and a value for a range is a mean over photon energy. The dip is the lowest clear local minimum from 390 to 750 nm, and its place is only rough.", "r²SCAN puts the filled d bands of Ag too high, so any transitions from them begin too low, in a true metal by some tenths of an eV.", "The lowest plasmon is taken as the first energy at which ε₁ rises through zero with an ε₂ under 2, or under 5 if that zero is sharp."], "values": {"unscreened_plasma_energy_of_free_electrons_eV": 6.05, "least_unscreened_plasma_energy_over_polarisations_eV": 4.84, "polarisation_of_plasmon_and_onset": "along c", "lowest_plasmon_eV": null, "interband_onset_eV": null, "reflectance_percent": {"450 nm": 37, "550 nm": 51, "633 nm": 69, "650 nm": 71}, "permittivity_at_633_nm": {"ε1": -6.8, "ε2": 4.4}, "dip_in_reflectance": {"wavelength_nm": 410, "reflectance_percent": 29}, "interband_ε2": {"0.5 eV": 22, "0.75 eV": 15, "1 eV": 19, "1.25 eV": 11, "1.5 eV": 6.6, "2 eV": 3.7, "3 eV": 5.1, "5 eV": 3.8}, "plasmonic_quality_−ε1/ε2_at_633_nm": 1.5, "colour_CIELAB": {"L*": 79, "a*": 7, "b*": 18, "C*": 19}, "sunlight_absorbed_by_an_opaque_piece_percent": 32, "daylight_through_a_10_nm_film_percent": 62, "width_of_hyperbolic_range_eV": 0.0, "absorption_of_a_small_sphere_in_water_um2_per_um3": {"400 to 700 nm": 43, "700 to 1350 nm": 5.3}, "mean_interband_ε2_from_800_to_2500_nm": 14}, "structure": {"cell": {"a": 4.865, "b": 13.767, "c": 2.909}, "sites": [["Ag", "2a", 0, 0, 0], ["Ag", "4i", 0, 0.3613, 0], ["Ag", "4j", 0, 0.1844, 0.5], ["F", "2c", 0.5, 0, 0.5]], "relaxed_in": "r²SCAN", "starting_structure": "a calculated one from the Alexandria database"}, "ground_state": {"method": "r²SCAN", "program": "dft", "energy_above_hull_meV_per_atom": 87, "magnetic_order": "none"}, "notes_on_the_results": {"notes": ["The free electrons' plasma energy is 6.05 eV (5.9 along a, 4.8 along b and 7.2 along c). The plasmon is given for light polarised along c, where the crystal conducts best. That polarisation's ε₁ first rises through zero at 2.99 eV, but with an ε₂ of 2.6 that is too damped to count as a plasmon. With such a loss a zero counts only if its width is under a fifth of its energy, and this one's width is 0.69 eV. That polarisation has no plasmon up to 24 eV. By axis, the lowest plasmons are: 2.35 eV along a, none under 8 eV (a zero at 2.15 eV is too damped) along b and none under 8 eV (a zero at 2.99 eV is too damped) along c.", "Up to 8 eV, the mean ε₂ of the transitions between bands has local peaks of 22 at 0.9 eV and 5.8 at 3.4 eV. For light polarised along c, the ε₂ of the transitions between bands is already over 1 at 0.3 eV, the lowest energy that is looked at, so no onset is given.", "At 633 nm, by axis, ε is −6.8 + 2.7i along a, −3.6 + 5.9i along b and −10 + 4.7i along c. Depending on the polarisation, it reflects 78% along a, 51% along b and 79% along c, a contrast of 28 points.", "Between 0.5 and 5 eV, a small sphere of it in water absorbs with its most prominent peak at 2.56 eV, where its cross-section for each volume is 65 μm² per μm³ and ε is −3.3 + 2.0i for the polarisation that absorbs most. The sphere's plasmon needs ε₁ near −3.5 and a small ε₂.", "From 3.46 eV to 5.43 eV, ε₁ is negative for one polarisation and positive for another, and that is the widest of several such stretches. But to count as hyperbolic it has to be larger in size than ε₂ in both, and no such range is 0.05 eV wide. Within that stretch it comes nearest at 5.12 eV, where ε is −0.21 + 3.6i along a, −0.41 + 3.8i along b and 0.35 + 3.6i along c."]}, "run_times": {"this_property": ["r²SCAN single point with independent-particle optics (6 atoms, 640 k-points, 160-point k-mesh for the optics, 83 bands, k·p interpolation between the k-points): 63 s on 4 vCPUs (Intel Xeon)."]}}